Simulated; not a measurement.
{"formula": "C10H24N2O2", "space_group": "P2_1", "property": "band gap under pressure", "method": {"name": "r²SCAN+rVV10, from cells of slightly less and more volume with the shape and atoms relaxed, at 0 K", "program": "dft", "known_error": "In our tests of r²SCAN on nine mostly stiff crystals without moments, the gap's dE/d ln V was on average 1.0 eV from the measured one and its dE/dP 7 meV per GPa, though a soft crystal's error per GPa can be many times that."}, "notes": ["Its molecules, chains or layers are only weakly bound to one another, so the modulus, and any slope per GPa, is rough.", "The remaining notes are on the crystal's structure and ground state.", "In a crystal of molecules, the gap in r²SCAN+rVV10 was typically 35 to 45% narrower than by G₀W₀ in our tests."], "values": {"gap_slope_with_pressure_meV_per_GPa": 172, "gap_slope_with_log_volume_eV": -2.14, "least_direct_gap_slope_with_log_volume_eV": -2.45, "hydrostatic_bulk_modulus_GPa": 12.4}, "structure": {"cell": {"a": 6.976, "b": 7.939, "c": 10.134, "beta": 95.12}, "sites": [["C", "2a", -0.0078, -0.0042, 0.0728], ["C", "2a", 0.05, 0.1376, 0.2971], ["C", "2a", 0.0799, 0.6252, 0.8321], ["C", "2a", 0.2006, 0.6112, 0.5492], ["C", "2a", 0.225, 0.2448, 0.2754], ["C", "2a", 0.2728, 0.6841, 0.4243], ["C", "2a", 0.3336, 1, 0.7634], ["C", "2a", 0.461, 0.2986, 0.7777], ["C", "2a", 0.4681, 0.3281, 0.9267], ["C", "2a", 0.4957, 0.6148, 0.2552], ["H", "2a", 0.0581, 0.2247, 0.482], ["H", "2a", -0.0129, 0.8686, 0.1141], ["H", "2a", 0.0987, 0.0096, 0.3269], ["H", "2a", 0.0953, 0.4962, 0.0221], ["H", "2a", 0.0897, 0.7498, 0.8788], ["H", "2a", 0.1408, 0.0205, 0.0526], ["H", "2a", 0.1248, 0.923, 0.6366], ["H", "2a", 0.1527, 0.4808, 0.5305], ["H", "2a", 0.1586, 0.6772, 0.3428], ["H", "2a", 0.1724, 0.3704, 0.2442], ["H", "2a", 0.2258, 0.5919, 0.8109], ["H", "2a", 0.3004, 0.1911, 0.1944], ["H", "2a", 0.308, 0.8177, 0.4421], ["H", "2a", 0.3219, 0.6077, 0.6252], ["H", "2a", 0.2878, 1.0183, 0.8632], ["H", "2a", 0.3199, 0.3321, 0.7287], ["H", "2a", 0.3557, 0.2585, 0.9718], ["H", "2a", 0.3921, 0.3793, 0.3998], ["H", "2a", 0.3756, 0.5727, 0.1852], ["H", "2a", 0.3797, 0.8686, 0.7559], ["H", "2a", 0.3931, 0.7877, 0.0246], ["H", "2a", 0.4501, 0.4611, 0.9503], ["H", "2a", 0.4338, 0.8811, 0.2636], ["H", "2a", 0.4474, 0.1149, 0.5443], ["O", "2a", 0.1794, 1.0344, 0.6663], ["O", "2a", 0.3499, 0.2572, 0.3922], ["N", "2a", 0.0464, 0.7151, 0.5949], ["N", "2a", 0.4386, 0.5862, 0.3892]], "relaxed_in": "r²SCAN+rVV10", "starting_structure": "a measured one from the Crystallography Open Database"}, "ground_state": {"method": "r²SCAN+rVV10", "program": "dft", "energy_above_hull_meV_per_atom": 105, "band_gap_eV": 5.17, "magnetic_order": "none"}, "notes_on_the_results": {"notes": ["With 2% less and more volume (steps of 0.02 in ln V), and the shape and atoms relaxed, the pressure changes by +0.27 and −0.23 GPa, which is a bulk modulus of 12.4 GPa. Each 1% of volume changes a by 0.14%, b by 0.67% and c by 0.20%, and the angles too.", "The r²SCAN+rVV10 gap changes by +43 meV when squeezed and by −43 meV when stretched, so dE/d ln V is −2.14 eV and dE/dP is 172.2 meV per GPa.", "The least direct gap changes by +49 meV when squeezed and by −49 meV when stretched, so its dE/d ln V is −2.45 eV and its dE/dP is 196.8 meV per GPa.", "The remaining notes are on the crystal's structure and ground state.", "Its volume ends 9% smaller than in the measured structure from which it began. The calculation leaves out thermal and zero-point expansion."]}, "run_times": {"this_property": ["r²SCAN+rVV10 relaxation in a fixed cell, 9 runs (76 atoms, 72 k-points): from 17 s (1 step) to 2.0 min (7 steps) on 16 vCPUs, summing to 9.7 min.", "r²SCAN+rVV10 single point with band energies, 3 runs (76 atoms, 24 k-points, bands at 44 k-points): 13 to 16 s each on 16 vCPUs (AMD EPYC), summing to 42 s.", "Together these used 2.8 vCPU-hours."]}}